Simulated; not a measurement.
{"formula": "Ba2FeS3", "space_group": "Pnma", "property": "lattice thermal conductivity", "of": {"temperature_K": 600}, "method": {"name": "the phonons' Boltzmann equation with three-phonon, four-phonon and isotope scattering but none by spins, and wave-like tunnelling between branches, on forces from r²SCAN+rVV10", "program": "The DFT code, phono3py 4.13 and FourPhonon 1.3, with our own scripts for the force constants", "known_error": "In our test of r²SCAN near 300 K on 7 crystals with such strongly damped phonons, it was typically a factor of 1.4 from the measured value, and mostly too low. None of those was a metal or a magnet, or held hydrogen."}, "notes": ["The crystal is taken as perfectly ordered, and any mixing of its elements on one kind of site, as in a solid solution, would usually lower the conductivity, and greatly if their masses differ widely.", "The conductivity is a mean over directions, for the perfect lattice as it is at 0 K, whether or not that survives to this temperature.", "The force constants were fitted to the forces in 30 randomly displaced supercells, with Born charges found by perturbation theory with PBEsol+U, on the crystal as relaxed in that, with a U of 3.5 eV on Fe.", "The strongest bonds set the cubic forces' share, which says little of a loosely held atom.", "The carriers' medians are weighted by the heat that each mode carries, and that of the free path needn't be the product of the other two. These medians follow whichever modes still carry the heat, so more scattering can raise them.", "Branches are counted from the lowest at each wavevector.", "The phonons' mesh has 275 wavevectors, and a listed mode's share of the heat is that of all its equivalent wavevectors together. The modes nearest Γ also stand for the longer waves that the mesh misses, so their shares, and those of the lowest frequencies, depend on the mesh.", "Tunnelling between branches is in the conductivity, and is left out of the shares of the heat and of the medians.", "An element's sites are numbered in the order in which the structure lists them.", "The heat capacity and the diffusivity too are the vibrations' alone.", "Wavevectors q are in the reciprocal axes of the conventional cell.", "The remaining notes are on the crystal's structure and ground state.", "r²SCAN's large moments can open a gap in a chalcogenide or pnictide of Fe, Co or Ni that is really a metal, as FeSe is, though a real gap may also be over twice as wide.", "r²SCAN+rVV10 can choose the wrong magnetic order, or give one to a crystal that really has none.", "r²SCAN puts the magnetic metals Cr, Fe and Co too low in energy beside many of their compounds, so this crystal's energy above the hull may be too high."], "caution": "Some of these results are doubtful; see the notes after them.", "structure": {"cell": {"a": 12.132, "b": 4.218, "c": 12.316}, "sites": [["Ba", "4c", 0.0109, 0.25, 0.1735], ["Ba", "4c", 0.1737, 0.25, 0.5232], ["Fe", "4c", 0.2562, 0.25, 0.8032], ["S", "4c", 0.1357, 0.25, 0.9474], ["S", "4c", 0.2723, 0.25, 0.2171], ["S", "4c", 0.4394, 0.25, 0.8598]], "relaxed_in": "r²SCAN+rVV10", "starting_structure": "a calculated one from the Open Quantum Materials Database"}, "values": {"conductivity_W_per_m_K": 1.3, "conductivity_by_axis_W_per_m_K": {"a": 1.2, "b": 1.6, "c": 1.2}, "isotopically_pure_conductivity_W_per_m_K": 1.3, "conductivity_in_100_nm_grains_W_per_m_K": 1.1, "conductivity_by_axis_within_one_100_nm_grain_W_per_m_K": {"a": 0.99, "b": 1.3, "c": 0.87}, "frequency_below_which_heat_is_carried_in_100_nm_grains_cm-1": {"50%": 47, "90%": 108}, "percent_of_heat_by_the_lowest_three_branches_in_100_nm_grains": 54, "lattice_thermal_diffusivity_mm2_per_s": 0.86, "isochoric_heat_capacity_MJ_per_m3_K": 1.55, "heat_carriers": {"median_free_path_nm": 16, "median_speed_km_per_s": 2.2, "median_lifetime_ps": 6.4, "percent_of_heat_capacity_that_carries_half_the_heat": 0.84}, "frequency_below_which_heat_is_carried_cm-1": {"50%": 39, "90%": 93}, "percent_of_heat_by_frequency_cm-1": {"0 to 40": 50, "40 to 60": 22, "60 to 80": 14, "80 to 100": 5, "100 to 120": 3, "120 to 140": 3, "over 140": 3}, "percent_of_heat_by_branch": {"1": 19, "2": 19, "3": 24, "4": 5, "5": 5, "6": 3, "7 to 72": 24}, "modes_that_carry_the_most_heat": [{"branch": 3, "at": "q = (0, 0, 1/5)", "equivalent_wavevectors": 2, "frequency_cm-1": 23, "speed_km_per_s": 4.3, "lifetime_ps": 44, "percent_of_heat": 5.3}, {"branch": 3, "at": "q = (1/5, 0, 1/5)", "equivalent_wavevectors": 4, "frequency_cm-1": 35, "speed_km_per_s": 4.3, "lifetime_ps": 14, "percent_of_heat": 3.1}, {"branch": 3, "at": "q = (1/5, 0, 0)", "equivalent_wavevectors": 2, "frequency_cm-1": 25, "speed_km_per_s": 4.4, "lifetime_ps": 23, "percent_of_heat": 3.0}, {"branch": 3, "at": "q = (1/5, 1/11, 0)", "equivalent_wavevectors": 4, "frequency_cm-1": 38, "speed_km_per_s": 4.1, "lifetime_ps": 10, "percent_of_heat": 2.5}, {"branch": 1, "at": "q = (0, 1/11, 1/5)", "equivalent_wavevectors": 4, "frequency_cm-1": 20, "speed_km_per_s": 2.1, "lifetime_ps": 35, "percent_of_heat": 2.3}, {"branch": 3, "at": "q = (1/5, 1/11, 1/5)", "equivalent_wavevectors": 8, "frequency_cm-1": 45, "speed_km_per_s": 3.9, "lifetime_ps": 6.4, "percent_of_heat": 2.3}, {"branch": 3, "at": "q = (0, 1/11, 0)", "equivalent_wavevectors": 2, "frequency_cm-1": 30, "speed_km_per_s": 4.1, "lifetime_ps": 14, "percent_of_heat": 2.2}, {"branch": 1, "at": "q = (1/5, 1/11, 1/5)", "equivalent_wavevectors": 8, "frequency_cm-1": 24, "speed_km_per_s": 2.2, "lifetime_ps": 16, "percent_of_heat": 2.0}], "heat_capacity_weighted_anharmonic_linewidth_percent_of_frequency": 4.1, "cubic_forces_at_classical_thermal_displacements_percent_of_harmonic": 29, "four_phonon_percent_of_heat_carrying_phonons_scattering": 9, "tunnelling_percent_of_conductivity": 13}, "ground_state": {"method": "r²SCAN+rVV10", "program": "dft", "energy_above_hull_meV_per_atom": 10, "magnetic_order": "antiferromagnetic"}, "notes_on_the_results": {"notes": ["The forces are those of the antiferromagnetic state that was calculated, at 0 K. Its spins then have less symmetry than the crystal, so the fit averages the force constants over their domains, and misses the harmonic forces by 0.2%. Heat that the spins carry is left out, and so is their scattering of phonons. That scattering would lower the lattice's part, above all where the spins are disordered. In our test at 300 K, MnF₂, MnO and MnTe, and NiO and Fe₂O₃ with a U, came out at 0.7 to 1.4 times their measured conductivities, but Cr₂O₃ at 3.4 times.", "The conductivity would be 10% higher without four-phonon scattering, and 1% lower in the relaxation-time approximation.", "Our own correction for the longest sound waves, which phono3py's mesh samples poorly, gives 12% of the conductivity.", "The grains' walls are taken to scatter every phonon. The conductivity in grains includes 0.17 W/(m K) of tunnelling, which was calculated again with the walls' scattering added to the modes' widths. The values by axis within one grain include tunnelling.", "Tunnelling isn't calculated again for the mean values without four-phonon scattering and with one isotope of each element, but is held at 0.17 W/(m K).", "By the fitted force constants, the lowest optical mode at Γ is 48 cm⁻¹, moving the atoms mostly along b, with 67% of its kinetic energy on Ba (57% on Ba1), 21% on S and 13% on Fe; and the lowest mode of the waves that double the cell, at q = (0, 0, 1/2), is 31 cm⁻¹, moving the atoms mostly along b, with 66% of its kinetic energy on Ba (38% on Ba1 and 28% on Ba2), 21% on S and 13% on Fe. Under 40 cm⁻¹ the fit can be off by tens of cm⁻¹, and can hide a weak instability. A mode can be low because its atoms are heavy, so these shares needn't show which atom is held most loosely.", "At 600 K its phonons are strongly damped. Heat then also shifts their frequencies, which is left out, and can change the value by a third or more.", "A separate calculation of its harmonic spectrum, by frozen waves, found no imaginary mode at its own wavevectors."]}, "run_times": {"this_property": ["Drawing of randomly displaced supercells: 4 s on 4 vCPUs (AMD EPYC).", "r²SCAN+rVV10 single point, 32 runs (spin-polarised): from 53 s (192 atoms, 1 k-point) to 9.3 min (240 atoms, 2 k-points) on 16 vCPUs, summing to 2.2 h.", "r²SCAN+rVV10 single point, 2 runs (240 atoms, 2×2×2 k-mesh, spin-polarised): 12 to 20 min each on 32 vCPUs (Intel Xeon).", "PBEsol+U single point, 3 runs (48 atoms, spin-polarised): from 15 s (12 k-points) to 37 s (45 k-points) on 16 vCPUs (AMD EPYC), summing to 76 s.", "PBEsol+U search for the lowest filling of the orbitals (48 atoms, 2 k-points, spin-polarised, light settings): 80 s on 16 vCPUs (AMD EPYC).", "PBEsol+U relaxation (48 atoms, 12 k-points, spin-polarised, 5 steps): 29 s on 16 vCPUs (AMD EPYC).", "PBEsol+U single point with band energies, 3 runs (48 atoms, 45 k-points, spin-polarised): from 42 s (bands at 10 k-points) to 4.8 min (bands at 58 k-points) on 16 vCPUs, summing to 6.4 min.", "PBEsol+U DFPT permittivity and Born charges with their ground state (48 atoms, 16 k-points, 128-point k-mesh for the field's response in a reduced basis, spin-polarised): 26 min on 32 vCPUs (Intel Xeon).", "phono3py and FourPhonon, phonon Boltzmann transport with three-phonon scattering and randomly sampled four-phonon processes, after a fit of force constants to given forces (24 atoms, 275 three-phonon q-points): 5.0 min on 16 vCPUs (AMD EPYC).", "Together these used 70 vCPU-hours."]}}